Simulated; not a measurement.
{"material": "amorphous Si₃N₄", "defect": "In in place of Si", "method": "These results are calculated by density functional theory, in the hybrid HSE06 unless a key names another functional. The film is modelled by 6 periodic cells, with no surface, which were chosen from 32 for a low energy, a wide gap and few dangling bonds. First learned NEP potentials quenched them from the melt at about 20 K/ps and a chosen density, with springs against gas molecules, and the learned PET-MAD-S 1.6 annealed those. r²SCAN then aged each by keeping whichever of over 100 local disturbances lowered it, and r²SCAN+rVV10 relaxed it to zero stress. Plain r²SCAN then relaxed its atoms once more. Each site is a random Si atom of a cell. The film only relaxes about the defect, and isn't melted or annealed with it, so an impurity that was there during growth may be bonded otherwise. Our plane-wave PAW DFT code relaxed each charge at fixed volume and spin, first in r²SCAN (500 eV) from distorted starts and from the neighbouring charges' structures, and then in HSE06 (450 eV) from the best of those, at Γ. Spin–orbit coupling and zero-point motion are left out. Charged cells have Kumagai and Oba's correction, and vertical levels that of Gake et al., both in our own code, with the film's dielectric constants from perturbation theory in r²SCAN, at Γ in one to three of its cells. A carrier that is trapped away from the defect gets a point charge of its own, even in a neutral cell. Where such a neutral has one pair and no spin, the defect's point charge is shifted by the dipole of the ions' moves. With a distant carrier the correction is rough, and can be off by more than the error stated below.", "known_error": "In our tests, mostly on vacancies, H and main-group guests in oxides and nitrides, a site's thermodynamic level in HSE06 moved by 0.05 eV in VASP at the same structures (root mean square), by 0.2 in a cell four times as large, and by 0.2 with 60% more starts, which moved a mean of six sites by 0.1. Most hardly moved, and a few by 1 eV or more. Those starts moved HSE06's vertical levels by 0.4 eV, and formation energies in both HSE06 and r²SCAN by 0.2, apart from two sites in Si₃N₄. Where we compared them, HSE06's gaps of such cells lay from about 1.5 eV under measured ones (SiO₂ and AlN) to about 1 over (Nb₂O₅), so whether a level near an edge is in a real film's gap isn't settled.", "check_against_measurements": "We found no measured level of an identified defect in an amorphous nitride. In HSE06, eleven vertical levels in amorphous oxides were 0.9 eV from measured absorption, photoemission and detrapping energies (root mean square), which misses our bar of 0.6, though an absorption also has the attraction that these leave out. The error in a change was 1.2 eV, against 2.1 for predicting none. HSE06's thermodynamic levels in two silicate glasses failed against redox potentials in melts: under 80% of pairs were in order, and changes were worse than predicting none. A melt compensates each charge and these cells don't, and the errors follow the defect's charge, by about 1 eV for each unit.", "definitions": "A level is the Fermi level at which two relaxed charges are equal in energy, whatever barrier lies between them. A vertical level keeps the atoms of its first charge, and has no attraction between electron and hole. Each method's edges are its own highest filled and lowest empty levels of the same cell with nothing added. They can be tail states, and they and the film's own traps can lie on the miscoordinated atoms that a fast quench leaves. U is the level at which a charge gains an electron less that at which it loses one. It is given only at sites where every carrier is on or beside the defect, and the spin on the In changes in both steps with no bond between anions made or broken, so its mean needn't be the difference of the mean levels. A carrier counts as spread if under about half of it lies in a sphere of 15 atoms' volume. So small a cell can't hold a shallow, hydrogen-like state. A state with no unpaired electron is spin-restricted. Each method has its own state of each charge, which is the lowest that it found before any correction, except that one with a spread carrier has to be 0.7 eV lower to count, and one with a carrier trapped elsewhere 0.5 eV. Charges that weren't tried can be lower, as the film itself can trap further carriers. A bond is any contact within 0.45 Å of the covalent radii's sum that no third atom bridges at over 80°. But two cations, or two anions, that have two N or O neighbours in common count as bonded only if they share a filled orbital near the gap. Formation energies have the Fermi level at the method's own valence edge, and exchange atoms with tetragonal In and Si. They leave out what the glass itself gained, where undoing the defect shows a gain. If the In held all the change, its formal valence would be the charge plus 4. An atom's spin or share is that in its Voronoi cell. Where a state lists contacts between the film's cations, two that have an N or O neighbour in common appear only if they share a filled orbital near the gap. A real bond can be missing from that list.", "charges_tried": ["0", "−1", "−2", "−3"], "site": "1 of 6", "place_angstrom": [7.97, 2.89, 2.5], "bonds_of_the_Si_that_was_there_in_r2scan": "N at 1.74, N at 1.75, N at 1.76, N at 1.78 Å", "the_host_cells_atoms_by_number_of_bonds_in_r2scan": {"N": {"2": 2, "3": 59, "4": 3}, "Si": {"4": 47, "5": 1}}, "structure_before_relaxing_made_from_the_r2scan_host": {"lattice_angstrom": [[10.575, -0.064, 0.261], [-0.064, 10.598, 0.263], [0.263, 0.264, 11.013]], "positions_angstrom": {"N1": [5.86, 10.84, 11.1], "N2": [1.04, 10.21, 10.11], "N3": [1.37, 6.85, 0.72], "N4": [6.43, 2.37, 1.78], "N5": [6.8, 9.66, 8.43], "N6": [8.39, 6.2, 10.45], "N7": [9.11, 1.7, 3.11], "N8": [3.41, 5.21, 10.64], "N9": [2.42, 2.71, 6.55], "N10": [6.67, 8.37, 11.04], "N11": [2.14, 8.82, 8.37], "N12": [4.31, 4.57, 7.54], "N13": [10.57, 7.93, 3.21], "N14": [2.46, 6.14, 8.75], "N15": [5.8, 4.85, 0.33], "N16": [7.61, 4.13, 3.67], "N17": [10.26, 10.36, 1.89], "N18": [6.0, 1.8, 7.98], "N19": [4.03, 0.7, 6.29], "N20": [7.78, 2.88, 6.27], "N21": [1.61, 2.52, 3.01], "N22": [7.38, 2.46, 10.07], "N23": [0.66, 5.0, 5.82], "N24": [8.38, 9.47, 3.97], "N25": [6.26, 0.21, 5.34], "N26": [8.85, 6.24, 7.53], "N27": [10.48, 2.3, 5.57], "N28": [8.78, 1.52, 8.12], "N29": [8.35, 6.68, 4.36], "N30": [3.2, 0.76, 8.81], "N31": [2.04, 1.33, 0.42], "N32": [7.31, 10.53, 1.84], "N33": [10.16, 8.44, 5.83], "N34": [1.06, 0.19, 6.83], "N35": [1.49, 5.61, 3.24], "N36": [4.04, 6.52, 1.69], "N37": [0.43, 5.0, 10.42], "N38": [5.37, 7.15, 4.33], "N39": [10.44, 2.09, 10.45], "N40": [3.53, 3.65, 1.97], "N41": [6.86, 6.54, 2.11], "N42": [10.54, 3.8, 8.13], "N43": [7.3, 8.27, 6.18], "N44": [0.49, 6.99, 7.58], "N45": [6.46, 5.39, 5.93], "N46": [9.54, 5.72, 2.01], "N47": [3.12, 4.54, 4.73], "N48": [3.68, 8.89, 10.78], "N49": [2.29, 3.32, 9.22], "N50": [8.63, 10.54, 10.34], "N51": [7.07, 4.43, 8.45], "N52": [9.64, 9.11, 8.41], "N53": [4.94, 8.86, 2.1], "N54": [4.69, 2.59, 10.42], "N55": [8.99, 0.14, 5.95], "N56": [4.15, 0.78, 2.23], "N57": [5.3, 2.98, 5.49], "N58": [2.66, 7.0, 5.89], "N59": [3.76, 9.32, 4.57], "N60": [6.28, 6.78, 8.38], "N61": [2.3, 9.06, 2.24], "N62": [4.75, 8.52, 6.75], "N63": [8.3, 3.71, 0.99], "N64": [0.56, 10.64, 4.13], "Si65": [5.8, 1.62, 9.67], "Si66": [0.72, 9.53, 2.73], "Si67": [7.63, 9.87, 5.49], "Si68": [2.42, 4.09, 3.21], "Si69": [3.72, 9.75, 2.94], "Si70": [4.95, 8.96, 0.35], "Si71": [2.12, 7.3, 7.59], "Si72": [2.7, 9.78, 9.67], "Si73": [0.77, 0.85, 11.01], "Si74": [4.17, 4.9, 0.93], "Si75": [7.39, 2.81, 8.03], "Si76": [10.58, 10.13, 5.98], "Si77": [6.89, 6.89, 5.23], "Si78": [8.92, 1.62, 9.87], "Si79": [9.34, 8.07, 4.35], "Si80": [0.84, 3.38, 6.35], "Si81": [9.26, 5.02, 0.46], "Si82": [5.87, 5.29, 7.54], "Si83": [10.4, 5.42, 7.49], "Si84": [5.35, 7.23, 2.63], "Si85": [7.79, 5.95, 8.82], "Si86": [0.63, 3.56, 9.45], "Si87": [6.81, 3.87, 5.22], "Si88": [6.26, 8.34, 7.6], "Si89": [1.91, 5.74, 4.95], "Si90": [9.7, 7.76, 7.34], "Si91": [5.56, 1.5, 6.33], "Si92": [8.32, 10.19, 8.65], "Si93": [6.71, 3.36, 0.37], "Si94": [8.81, 0.06, 2.5], "Si95": [3.34, 4.7, 8.97], "Si96": [7.46, 9.94, 11.36], "Si97": [8.1, 5.7, 3.0], "Si98": [3.16, 2.06, 9.98], "Si99": [0.45, 6.52, 2.19], "Si100": [6.74, 6.39, 0.4], "Si101": [1.89, 6.0, 10.43], "Si102": [9.05, 1.78, 6.37], "Si103": [2.88, 2.01, 1.82], "Si104": [3.81, 3.69, 6.05], "Si105": [0.2, 1.76, 3.68], "Si106": [4.66, 10.0, 5.84], "Si107": [2.61, 1.06, 7.12], "Si108": [0.65, 9.73, 8.48], "Si109": [2.79, 7.73, 1.17], "Si110": [4.08, 7.78, 5.33], "Si111": [5.81, 0.81, 1.54], "In112": [7.97, 2.89, 2.5]}}, "gap_in_hse06_ev": 4.44, "gap_in_r2scan_ev": 3.48, "levels": [{"charges": "0/−1", "above_valence_edge_in_hse06_ev": 0.68, "below_conduction_edge_in_hse06_ev": 3.76, "above_valence_edge_in_r2scan_ev": 0.21, "notes_on_hse06": ["Here a carrier lies mainly on the film's atoms beyond the defect's first neighbours at charge 0, in a trap that the film has anyway or that the defect made."]}, {"charges": "−1/−2", "above_valence_edge_in_hse06_ev": 3.41, "below_conduction_edge_in_hse06_ev": 1.03, "above_valence_edge_in_r2scan_ev": 2.56, "notes_on_hse06": ["Here a carrier lies mainly on the film's atoms beyond the defect's first neighbours at charge −2, in a trap that the film has anyway or that the defect made."]}, {"charges": "−2/−3", "above_valence_edge_in_hse06_ev": 3.39, "below_conduction_edge_in_hse06_ev": 1.04, "notes_on_hse06": ["Here a carrier lies mainly on the film's atoms beyond the defect's first neighbours at charge −2 and −3, in a trap that the film has anyway or that the defect made."]}, {"charges": "−1/−3", "above_valence_edge_in_hse06_ev": 3.4, "below_conduction_edge_in_hse06_ev": 1.04, "notes_on_hse06": ["Here a carrier lies mainly on the film's atoms beyond the defect's first neighbours at charge −3, in a trap that the film has anyway or that the defect made."]}], "states_in_hse06": [{"charge": "0", "unpaired_electrons": 1, "carriers": "some trapped elsewhere in the film", "lowest_of_the_charges_tried_at_fermi_levels": "below 0.68 eV", "formation_energy_in_r2scan_ev": 4.44, "correction_included_in_hse06_ev": 0.1, "bonds_of_the_added_In": "N at 2.02, N at 2.04, N at 2.10, N at 2.16 Å", "atoms_with_most_spin": [{"atom": "N14", "spin": 0.57, "from_the_added_atom_angstrom": 7.2, "bonds": "Si at 1.75, Si at 1.77, Si at 1.94 Å"}, {"atom": "N8", "spin": 0.29, "from_the_added_atom_angstrom": 6.0, "bonds": "Si at 1.70, Si at 1.73, Si at 1.75 Å"}], "other_minima": [{"uncorrected_energy_over_this_in_hse06_ev": 0.7, "unpaired_electrons": 1}], "unpaired_electrons_tried_in_either_method": [1], "starts": {"HSE06": 3, "r²SCAN": 9}, "largest_force_ev_per_angstrom": 0.032, "relaxed_positions_of_atoms_that_moved_over_0.15_angstrom": {"N1": [5.75, 10.95, 11.06], "N4": [6.11, 2.5, 1.47], "N6": [8.39, 6.39, 10.4], "N7": [9.3, 1.5, 3.24], "N15": [5.77, 4.99, 0.23], "N16": [7.42, 4.35, 3.73], "N22": [7.31, 2.47, 9.94], "N54": [4.54, 2.82, 10.03], "N63": [8.28, 3.76, 0.63], "Si65": [5.72, 1.7, 9.55], "Si93": [6.68, 3.47, 0.19], "Si95": [3.47, 4.4, 9.1]}}, {"charge": "−1", "unpaired_electrons": 0, "lowest_of_the_charges_tried_at_fermi_levels": "above 0.68 eV and below 3.40 eV", "formation_energy_in_r2scan_ev": 4.65, "correction_included_in_hse06_ev": 0.07, "bonds_of_the_added_In": "N at 2.01, N at 2.04, N at 2.10, N at 2.13 Å", "unpaired_electrons_tried_in_either_method": [0], "starts": {"HSE06": 1, "r²SCAN": 8}, "largest_force_ev_per_angstrom": 0.042, "relaxed_positions_of_atoms_that_moved_over_0.15_angstrom": {"N4": [6.17, 2.47, 1.52], "N6": [8.4, 6.37, 10.41], "N7": [9.33, 1.49, 3.24], "N16": [7.45, 4.33, 3.76], "N54": [4.65, 2.64, 10.27], "N63": [8.28, 3.75, 0.64], "Si93": [6.67, 3.43, 0.21], "Si105": [0.3, 1.67, 3.73]}}, {"charge": "−2", "unpaired_electrons": 1, "carriers": "some trapped elsewhere in the film", "formation_energy_in_r2scan_ev": 7.2, "correction_included_in_hse06_ev": 0.46, "bonds_of_the_added_In": "N at 2.02, N at 2.04, N at 2.10, N at 2.13 Å", "atoms_with_most_spin": [{"atom": "Si96", "spin": 0.63, "from_the_added_atom_angstrom": 4.6, "bonds": "N at 1.70, N at 1.81, N at 1.81 Å"}], "other_minima": [{"uncorrected_energy_over_this_in_hse06_ev": 0.8, "unpaired_electrons": 1}], "unpaired_electrons_tried_in_either_method": [1], "starts": {"HSE06": 2, "r²SCAN": 17}, "largest_force_ev_per_angstrom": 0.016, "relaxed_positions_of_atoms_that_moved_over_0.15_angstrom": {"N1": [5.55, 11.05, 11.05], "N4": [6.13, 2.46, 1.47], "N6": [8.37, 6.36, 10.4], "N7": [9.31, 1.51, 3.25], "N16": [7.46, 4.33, 3.75], "N22": [7.31, 2.49, 9.94], "N54": [4.55, 2.88, 10.01], "N63": [8.27, 3.78, 0.66], "Si65": [5.69, 1.71, 9.58], "Si70": [5.01, 9.12, 0.29], "Si93": [6.67, 3.46, 0.2], "Si95": [3.42, 4.52, 9.1], "Si96": [7.94, 9.58, 11.64], "Si111": [5.76, 0.85, 1.38]}}, {"charge": "−3", "unpaired_electrons": 0, "carriers": "some trapped elsewhere in the film", "lowest_of_the_charges_tried_at_fermi_levels": "above 3.40 eV", "correction_included_in_hse06_ev": 1.3, "bonds_of_the_added_In": "N at 2.02, N at 2.05, N at 2.11, N at 2.13 Å", "trapped_pairs": [{"what": "a pair of electrons", "mainly_on": [{"atom": "Si96", "share": 0.5, "from_the_added_atom_angstrom": 4.7, "bonds": "N at 1.78, N at 1.94, N at 2.02 Å"}]}], "unpaired_electrons_tried_in_either_method": [0, 2], "starts": {"HSE06": 1, "r²SCAN": 20}, "largest_force_ev_per_angstrom": 0.034, "relaxed_positions_of_atoms_that_moved_over_0.15_angstrom": {"N1": [5.52, 11.08, 11.05], "N4": [6.09, 2.5, 1.46], "N6": [8.36, 6.34, 10.38], "N7": [9.31, 1.5, 3.27], "N15": [5.73, 4.97, 0.21], "N16": [7.49, 4.31, 3.75], "N22": [7.31, 2.5, 9.94], "N32": [7.31, 10.69, 1.84], "N54": [4.54, 2.91, 9.96], "N63": [8.26, 3.79, 0.69], "N64": [0.7, 10.56, 4.2], "Si65": [5.69, 1.73, 9.59], "Si70": [5.07, 9.13, 0.28], "Si93": [6.67, 3.48, 0.21], "Si95": [3.44, 4.5, 9.11], "Si96": [8.16, 9.4, 11.72], "Si111": [5.79, 0.87, 1.37]}}]}